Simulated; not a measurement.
{"formula": "CaAl2C2", "space_group": "P-3m1", "property": "Raman spectrum", "method": {"name": "harmonic modes at Γ, from force constants, Born charges and Raman tensors by perturbation theory in r²SCAN, with Placzek's formula for a powder's areas at 532 nm and 300 K, off resonance", "program": "The DFT code, with our own scripts for the modes, their symmetries and their areas", "known_error": "In our tests on 40 insulators, half of 110 measured Raman lines were met within 1.4%, and nine in ten within 7%; the line of largest area was the one that is measured strongest in 8 of 10 crystals (whose spectra we took from memory), and no efficiency was set against a measured one."}, "notes": ["Strongest means of largest area. Widths aren't calculated, and a narrow line may stand taller.", "Only a few kinds of bond are examined in naming a mode's motion, so it may also stretch others.", "The remaining notes are on the crystal's structure and ground state.", "The gap in r²SCAN is typically 20 to 30% too narrow, by our tests."], "caution": "Some of these results are doubtful; see the notes after them.", "values": {"lines_allowed_by_symmetry": 4, "strongest_line_cm-1": 402, "strongest_line_percent_of_area": 57, "strongest_line_efficiency_1e-9_per_cm_per_sr": 1400, "total_efficiency_1e-9_per_cm_per_sr": 2400, "lines": [{"frequency_cm-1": 306, "symmetry": "Eg", "area_percent_of_strongest": 40, "kinetic_energy_and_motion": "Al 71%, C 29%"}, {"frequency_cm-1": 402, "symmetry": "A1g", "area_percent_of_strongest": 100, "kinetic_energy_and_motion": "Al 92%"}, {"frequency_cm-1": 585, "symmetry": "A1g", "area_percent_of_strongest": 29, "kinetic_energy_and_motion": "C 92%"}, {"frequency_cm-1": 588, "symmetry": "Eg", "area_percent_of_strongest": 6, "kinetic_energy_and_motion": "C 71%, Al 29%; stretches Al–C"}], "optical_modes_by_where_symmetry_allows_them": {"Raman": "2A1g + 2Eg", "infrared": "2A2u + 2Eu"}, "mean_electronic_permittivity": 7.99}, "structure": {"cell": {"a": 3.461, "c": 6.248}, "sites": [["Ca", "1a", 0, 0, 0], ["Al", "2d", "1/3", "2/3", 0.3651], ["C", "2d", "1/3", "2/3", 0.7108]], "relaxed_in": "r²SCAN", "starting_structure": "a calculated one from the Open Quantum Materials Database"}, "ground_state": {"method": "r²SCAN", "program": "dft", "energy_above_hull_meV_per_atom": 0, "magnetic_order": "none"}, "notes_on_the_results": {"notes": ["In the vibration at 402 cm⁻¹, with the largest move of an atom taken as 0.1 Å, the first-order changes of length include −0.01 to +0.14 Å for Al–C (2.05 to 2.16 Å long, and changing most at 2.16) and −0.03 Å for Ca–C (2.69 Å long).", "With a least direct gap of only 2.23 eV in r²SCAN, the Raman strengths are rough, and in our test a gap of 1.2 eV gave ZnO the wrong strongest line. They grow fast as a gap narrows, so any error in the gap shows in them, and a laser of 2.33 eV that is near the real gap, or above it, gives other strengths, by resonance.", "A separate calculation of its harmonic spectrum, by frozen waves, found no imaginary mode at its own wavevectors."]}, "run_times": {"this_property": ["r²SCAN DFPT Γ-point phonons, permittivity and Born charges with their ground state (5 atoms, 288 k-points, further k-points of its own for the field's response): 7 s on 16 vCPUs (AMD EPYC).", "r²SCAN DFPT Raman tensors and χ⁽²⁾ with their ground state (5 atoms, 196 k-points, 1,568-point k-mesh for the density and further k-points of its own for the field's response): 27 s on 16 vCPUs (Intel Xeon).", "Together these used 9.1 vCPU-minutes."]}}